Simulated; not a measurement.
{"material": "amorphous Zr₇₆Ta₂₄ oxide", "nominal_atomic_percent": {"O": 67.95, "Ta": 7.69, "Zr": 24.36}, "how_its_cells_were_made": "The learned potential PET-MAD-S 1.6 cooled 6 melts of about 102 atoms (starting temperature 3500 to 4300 K) at 78 to 95 K/ps, with its pressure corrected to DFT's, to 45% of their starting temperature, and then to 300 K in a few ps. VASP, in r²SCAN+rVV10 without spin, then relaxed each glass's atoms and volume at 0 K. Springs kept the hot anions from pairing. So fast a quench leaves more disorder than a real glass has, and the composition may really crystallise or unmix.", "cells": 6, "density": {"method": "The volume that VASP's r²SCAN+rVV10 gave after the learned potential's quench.", "known_error": "It was 4% from the measured density (root mean square) in 45 oxide glasses and dense films.", "g_per_cm3": 6.2}, "thermal_conductivity": {"method": "Calculated by the harmonic theory of Allen and Feldman, in r²SCAN+rVV10 without spin, by our plane-wave PAW DFT code. That relaxed each cell's atoms again at its volume, to 0.003 eV/Å, and found its force constants by perturbation theory, at 500 eV and Γ. They were interpolated to 4×4×4 wavevectors, with the long-ranged forces of the Born charges. A mode's diffusivity sums its couplings to the others by the heat flux, and we gave that sum's delta function a Gaussian's standard deviation of 1.1 meV, which is four spacings of the lower half of the modes. The modes have Bose–Einstein statistics, and the structure is frozen at every temperature. Anharmonicity, the long free paths of sound waves, any electrons' heat and a film's interfaces are left out.", "known_error": "It usually reads low, and it failed its check on films. For about 55 bulk oxide glasses at room temperature, it gave a median 0.8 of the measured value, and 0.65 to 1.1 for eight in ten. About a quarter of those were measured as diffusivities, which we multiplied by our own heat capacities. For 19 oxide and nitride films the median was 0.8 too, but that range was 0.5 to 1.6, and it predicted the changes between one laboratory's films no better than assuming none. In–Zn and In–Ga–Zn oxides read 0.45 to 0.75, and no oxide of Hf or Zr could be checked. Other temperatures are nearly unchecked, and the cold values can be much lower still, as Si₃N₄'s was at 100 K.", "numerical_tests": "In tests on three to fourteen oxide cells each, other k-points, a higher cutoff or HSE06 moved the value at 300 K by under 2%. Twice the atoms moved Al₂O₃'s by 2%, and SiO₂'s by −1 ± 8%. VASP's force constants, with our own sum, agreed within 3% in two cells.", "cautions": ["Some of these results are doubtful; see the notes after them."], "at_300_k_w_per_m_k": 0.943, "its_standard_error_over_the_cells": 0.01, "by_cell_at_300_k_w_per_m_k": {"1": 0.921, "2": 0.918, "3": 0.915, "4": 1.0, "5": 0.941, "6": 0.958}, "thermal_diffusivity_at_300_k_mm2_per_s": 0.382, "by_temperature_w_per_m_k": {"100 K": 0.447, "150 K": 0.636, "200 K": 0.774, "250 K": 0.873, "300 K": 0.943, "400 K": 1.03, "500 K": 1.08, "600 K": 1.11}, "notes_on_the_results": {"cautions": ["In cell 4, the Bragg reflections are near or over our limit for a glass, so there may be some crystalline order.", "In cell 3, some interpolated modes away from Γ are imaginary, and are left out."]}}, "minimum_thermal_conductivity": {"method": "Cahill and Pohl's formula, for comparison, with the speeds of sound from Voigt's averages of VASP's r²SCAN+rVV10 elastic constants. For those a learned potential proposed how the ions follow a strain.", "known_error": "For about 75 oxides and nitrides, the value at 300 K was a median 1.0 times the measured one, and 0.7 to 1.6 for eight in ten. Such cells' Young's moduli average about a fifth under the measured ones, so the speeds are probably a tenth low.", "longitudinal_and_transverse_speeds_km_per_s": [5.27, 2.74], "at_300_k_w_per_m_k": 0.98, "at_high_temperature_w_per_m_k": 1.1}, "thermodynamics": {"method": "Our harmonic sums over the same r²SCAN+rVV10 modes of our DFT code, at constant volume.", "known_error": "They weren't checked against measurements. They leave out anharmonicity, expansion, the glass transition and the configurational entropy.", "heat_capacity_j_per_g_k": {"100 K": 0.157, "150 K": 0.244, "200 K": 0.311, "250 K": 0.361, "300 K": 0.398, "400 K": 0.445, "500 K": 0.471, "600 K": 0.487}, "vibrational_entropy_at_300_k_j_per_k_and_mole_of_atoms": 19.0, "zero_point_energy_mev_per_atom": 69.4}, "vibrations": {"method": "Our sums over the same harmonic r²SCAN+rVV10 modes and Allen–Feldman diffusivities of our DFT code, with the cells pooled. A participation ratio is 1 where all atoms share a mode's energy equally.", "known_error": "They weren't checked against measurements. In four cells of various glasses, VASP's wavenumbers agreed within about 5 cm⁻¹ (root mean square). So small a cell describes the lowest band poorly, and overstates a localised mode's participation ratio.", "columns": ["per cent of the modes", "their mean diffusivity in mm²/s", "per cent of the conductivity at 300 K", "their mean participation ratio at Γ", "per cent of the infrared intensity at Γ, by the Born charges of every cell"], "by_wavenumber_per_cm": {"0 to 50": [1.3, 1.064, 4.6, 0.16, 0.1], "50 to 100": [6.0, 0.574, 11.9, 0.25, 0.8], "100 to 150": [8.6, 0.458, 13.4, 0.3, 1.6], "150 to 200": [9.1, 0.42, 12.6, 0.37, 3.1], "200 to 250": [9.0, 0.387, 11.1, 0.41, 7.1], "250 to 300": [9.1, 0.351, 9.6, 0.43, 10.8], "300 to 350": [8.0, 0.326, 7.5, 0.43, 12.9], "350 to 400": [7.3, 0.321, 6.3, 0.41, 12.8], "400 to 450": [7.1, 0.312, 5.6, 0.37, 11.7], "450 to 500": [6.9, 0.281, 4.5, 0.34, 10.5], "500 to 550": [6.1, 0.283, 3.7, 0.3, 8.6], "550 to 600": [5.1, 0.308, 3.0, 0.29, 6.1], "600 to 650": [3.9, 0.318, 2.2, 0.26, 4.2], "650 to 700": [3.1, 0.306, 1.5, 0.26, 3.3], "700 to 750": [3.2, 0.299, 1.3, 0.27, 1.8], "750 to 800": [2.5, 0.288, 0.9, 0.21, 1.8], "800 to 850": [2.0, 0.168, 0.4, 0.14, 1.6], "850 to 900": [1.1, 0.084, 0.1, 0.06, 0.8], "900 to 950": [0.5, 0.05, 0.0, 0.04, 0.4]}}, "dielectric_response": {"method": "Perturbation theory in r²SCAN+rVV10 by our DFT code, on a shifted 2×2×2 mesh, with the ions' part from the harmonic modes at Γ. One soft mode can dominate that part in a cell, so these are medians over every cell.", "known_error": "These weren't themselves checked against measurements. In 356 oxide cells both constants were a median 2% above those of a method in VASP, whose static constant erred by about 25% against measured oxides. That one was 1.6 to 1.8 times too high for five of nine films with much La or Zr, and only 0.4 to 0.6 of the four highest measured constants, those of Nb₂O₅, SrTa₂O₆, LaLuO₃ and a bismuth borate.", "electronic_dielectric_constant": 4.65, "static_dielectric_constant": 21.9, "mean_born_charges_e": {"O": -2.56, "Ta": 5.95, "Zr": 5.26}}, "run_times": ["r²SCAN+rVV10 relaxation, perturbation theory with a field and Allen–Feldman sums in our DFT code, 6 runs (100 to 103 atoms): 541 to 637 s each on 16 vCPUs (AMD EPYC)."]}